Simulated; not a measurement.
{"formula": "Na2LiAu3", "space_group": "P6_3/mmc", "property": "band gap", "method": {"name": "HSE06, without phonons or spin–orbit coupling", "program": "dft", "known_error": "In our tests HSE06 closed several narrow gaps, of up to 0.3 eV, and an optical one of 0.75 eV. A zero can also be false where the real crystal has a lower symmetry."}, "values": {"band_gap_eV": 0.0, "band_gap_with_spin_orbit_eV": null}, "structure": {"cell": {"a": 5.567, "c": 8.586}, "sites": [["Na", "4f", "1/3", "2/3", 0.0691], ["Li", "2a", 0, 0, 0], ["Au", "6h", 0.832, 0.664, 0.25]], "relaxed_in": "r²SCAN", "starting_structure": "a calculated one from the Materials Project"}, "ground_state": {"method": "r²SCAN", "program": "dft", "energy_above_hull_meV_per_atom": 0, "band_gap_eV": 0.0, "band_gap_with_spin_orbit_eV": 0.0, "magnetic_order": "none"}, "notes_on_the_results": {"notes": ["HSE06 with spin–orbit coupling wasn't run, since so plain a metal would have no gap with it either."]}, "run_times": {"this_property": ["HSE06 single point with band energies (12 atoms, 100 k-points, bands at 4 k-points): 84 s on 16 vCPUs (AMD EPYC)."]}}